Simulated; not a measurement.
{"formula": "Y2NiIr3Ge4", "space_group": "P-4m2", "property": "Bader charges", "method": {"name": "r²SCAN, with Bader's analysis of the density", "program": "our DFT code", "known_error": "In our tests on over 100 crystals, our DFT code's and VASP's mean charges of an element differed by 0.01 e in the median, and by about 0.3 e at most, in perchlorates, where our DFT code's match a calculation with all the electrons."}, "notes": ["Sites are numbered by element in the order of the structure's list, and are given only where an element's atoms differ by 0.05 e or more.", "A Bader charge is not an oxidation state: in a salt it's usually smaller, and in an alloy it also counts how the atoms share the space.", "Our own script averages the atoms' charges, and gives any maximum of the density on a bond between two like atoms of a non-metal or metalloid to those atoms.", "Electrons between the atoms, as in an electride, count as an atom's unless the density has a maximum there.", "The values leave out spin–orbit coupling.", "The remaining notes are on the crystal's structure and ground state.", "r²SCAN can give a metal moments that are too large, or that the real one lacks, and can choose the wrong order."], "caution": "The crystal's structure or ground state is in some doubt; see the notes after the results.", "structure": {"cell": {"a": 4.147, "c": 10.143}, "sites": [["Y", "2g", 0, 0.5, 0.2512], ["Ni", "1a", 0, 0, 0], ["Ir", "1b", 0.5, 0.5, 0], ["Ir", "2g", 0, 0.5, 0.6322], ["Ge", "1c", 0.5, 0.5, 0.5], ["Ge", "1d", 0, 0, 0.5], ["Ge", "2g", 0, 0.5, 0.8704]], "relaxed_in": "r²SCAN", "starting_structure": "a calculated one from the Alexandria database"}, "values": {"mean_charges_e": {"Y": 1.82, "Ni": -0.13, "Ir": -1.4, "Ge": 0.18}, "charges_of_unlike_sites_e": {"Ir1": -1.16, "Ir2": -1.52, "Ge1": 0.35, "Ge2": 0.35, "Ge3": 0.01}, "mean_basin_volumes_Å3": {"Y": 15.1, "Ni": 14.1, "Ir": 23.2, "Ge": 15.2}}, "ground_state": {"method": "r²SCAN", "program": "our DFT code", "energy_above_hull_meV_per_atom": 61, "magnetic_order": "ferromagnetic", "kind_of_order_is_decided_in_this_method": false}, "notes_on_the_results": {"notes": ["The remaining notes are on the crystal's structure and ground state.", "The magnetic order is undecided, since the lowest states are too close to rank with confidence."]}, "run_times": {"this_property": ["Our DFT code, r²SCAN single point with Bader charges (10 atoms, 576 k-points, spin-polarised): 50 s on 16 vCPUs (AMD EPYC)."]}}